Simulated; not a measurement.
{"formula": "CaZnOS", "space_group": "P6_3mc", "property": "point defect", "of": {"defect": "Ca on Zn's site"}, "method": {"name": "r²SCAN supercell at one k-point, searched from several starting structures in PBEsol, relaxed in VASP, given its energies by single points in our DFT code, corrected for its size, and set against HSE06's band edges", "program": "VASP 6.6.1 for the supercells' structures, with our DFT code for their energies, our DFT code for the band edges and the permittivity, and pydefect 0.10.1 for the correction", "known_error": "This sort of defect wasn't checked systematically, but donors' levels deeper than 0.1 eV were 0.4 eV from measured ones on average, and anion vacancies' 0.6 eV; formation energies were 0.5 eV off for Schottky and Frenkel pairs, nearly all in halides, and a like calculation of neutral oxygen vacancies was 0.8 eV off. All those tests but the oxygen vacancies' had VASP's energies for the supercells, and not our DFT code's. The cells weren't relaxed again in our DFT code, which would usually change the energies only slightly."}, "notes": ["O₂ is taken as no richer than at 1000 K and 1 bar, and all else is at 0 K.", "The remaining notes are on the crystal's structure and ground state.", "The gap in r²SCAN is typically 20 to 30% too narrow, by our tests."], "caution": "Some of these results are doubtful; see the notes after them.", "values": {"host_band_gap_eV": 4.04, "stable_charges": [0], "transition_levels": [], "formation_energy_with_fermi_level_at_valence_band_top_eV": {"+1": 1.64, "0": 1.36}, "formation_energy_with_fermi_level_in_mid_gap_eV": 1.36, "growth_for_these_energies": {"favours_the_defect": "most", "chemical_potentials_from_elements_at_0_K_eV": {"Ca": -2.96, "Zn": 0.0}, "in_equilibrium_with": ["the phases into which the crystal would decompose, in its place", "solid ZnS from the Materials Project", "solid CaS from the Materials Project"]}, "opposite_growth": {"chemical_potentials_from_elements_at_0_K_eV": {"Ca": -3.17, "Zn": 0.0}, "in_equilibrium_with": ["the phases into which the crystal would decompose, in its place", "solid CaO from the Materials Project", "solid ZnO from the Materials Project"], "adds_to_formation_energy_eV": 0.21}}, "structure": {"cell": {"a": 3.75, "c": 11.333}, "sites": [["Ca", "2b", "1/3", "2/3", 0], ["Zn", "2a", 0, 0, 0.229], ["O", "2a", 0, 0, 0.0616], ["S", "2b", "1/3", "2/3", 0.3107]], "relaxed_in": "r²SCAN", "starting_structure": "a calculated one from the Materials Project"}, "ground_state": {"method": "r²SCAN", "program": "our DFT code", "energy_above_hull_meV_per_atom": 5, "magnetic_order": "none"}, "notes_on_the_results": {"notes": ["Charges from +2 to −2 were calculated, in a supercell of 56 atoms whose images lie 9.9 Å apart. There, at one mean-value k-point, away from Γ, VASP relaxed 16 defect structures with PBEsol, and then, with r²SCAN, the best at each charge that the defect held. A relaxation stops, often at its first step in the second functional, once it is predicted to gain under 4 meV more in the first or 8 meV in the second, and that gain is counted. One that runs out of steps may have up to 50 meV left. The size correction (after Kumagai and Oba) uses a static permittivity of 10.3.", "Aligned by the mean electrostatic potential, HSE06's valence-band top lies 0.49 eV below r²SCAN's, and its conduction-band bottom 0.15 eV above r²SCAN's, whose gap is 3.40 eV with the supercell's settings. Unless it is said below, a deep level stays put while those edges move, so its depth changes by that edge's shift.", "The formation energies and levels are from single points in our DFT code with r²SCAN, at the same k-point, on the structures that VASP relaxed: the perfect cell's and the defect's at charges of +2, +1 and 0. The elements' energies are our DFT code's too, as the chemical potentials are. The structures, the spins and the orbitals that decide which states count are VASP's. So are r²SCAN's own gap and band edges above.", "The defect is neutral at every Fermi level, with no level in the gap. No positive state was found to be stable in the gap (though the crossing (+1/0) lies only 0.27 eV inside the valence band).", "At a charge of 0, it has 1 O at 2.10 Å and 3 S at 2.62 Å, where Zn had 1 O at 1.90 Å and 3 S at 2.35 Å.", "These energies put the crystal 5 meV per atom above its competing phases of other formulas, which is within the functional's error, so it is taken as level with them, which narrows the chemical potentials' range or fixes them.", "With the Fermi level at the valence-band top, the formation energy is 3.37 eV at a charge of +2. By these runs that charge is never stable, and in a larger cell the defect may not keep it.", "At a charge of +1, where it isn't stable, the last carriers may be the band's own, which only so small a cell holds near the defect. An electron that might trap itself beside it wasn't sought. Only the nearest neighbours are listed, so longer bonds may be left out. HSE06 often makes so wide a gap too narrow, by a few tenths of an eV or, in the widest, by over 2 eV, so levels may lie further from one edge or both than is given, and one just inside the true gap may be missed. The edges' error also passes into the formation energies of charged states, and of those with a shallow or localised carrier."]}, "run_times": {"this_property": ["Our DFT code, r²SCAN single point (8 atoms, 72 k-points): 8 s on 4 vCPUs (Intel Xeon Platinum 8223CL).", "Our DFT code, HSE06 single point (8 atoms, 50 k-points): 16 s on 16 vCPUs (Intel Xeon).", "Our DFT code, r²SCAN single point with band energies (8 atoms, 192 k-points, bands at 4 k-points): 11 s on 4 vCPUs (Intel Xeon).", "Our DFT code, r²SCAN DFPT Γ-point phonons, permittivity and Born charges with their ground state (8 atoms, 72 k-points, further k-points of its own for the field's response): 42 s on 4 vCPUs (AMD EPYC).", "pydefect, finite-size charge corrections, 18 runs: 2 to 4 s each on 4 vCPUs, summing to 47 s.", "Our DFT code, r²SCAN single point, 4 runs (56 atoms, 1 k-point): from 14 s (charged cell) to 30 s (spin-polarised, charged cell) on 4 vCPUs (Intel Xeon), summing to 75 s.", "Its runs, timed or not, include those on the perfect crystal, and any on an element, but not those behind its hull of competing phases."]}}